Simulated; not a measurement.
{"formula": "Ta2NbMoB4", "space_group": "Amm2", "property": "surface energy and work function", "of": {"face": "(1 0 2)", "terminations": ["Nb, with 2 B at 0.31 Å beneath it as cut", "Ta, with 2 B at 0.31 Å and Mo at 0.61 Å beneath it as cut"]}, "method": {"name": "r²SCAN on a slab", "program": "dft", "known_error": "In our r²SCAN tests, work functions were 0.2 eV too low on average and up to 0.7 (37 faces of 16 crystals), and five elements' mean surface energies within 21% of measurement; compounds' are untested."}, "notes": ["The surface stress is rough: in our test on one face of a metal, it went from 0.8 to 1.9 N/m with the mesh and the thickness.", "The slab's two sides differ, so its energy and stress are their means, and any pair of numbers is in the order of the terminations.", "The slab is bare and stoichiometric. A learned potential (PET-OMat) chose its cut and starting positions, from which r²SCAN relaxed it, with its middle held. A reconstruction may have been missed, and no other thickness was tried.", "The values leave out spin–orbit coupling."], "values": {"mean_surface_energy_J_per_m2": 3.47, "work_function_eV": [4.3, 4.42], "mean_tensile_surface_stress_averaged_over_directions_N_per_m": 3.8, "outer_atoms_move_out_from_slab_middle_A": [{"Nb": -0.04}, {"Ta": -0.06}]}, "structure": {"cell": {"a": 6.283, "b": 3.256, "c": 8.627}, "sites": [["Ta", "4c", 0.2527, 0, 0], ["Nb", "2a", 0, 0, 0.2914], ["Mo", "2b", 0.5, 0, 0.2908], ["B", "2a", 0, 0, 0.5858], ["B", "2b", 0.5, 0, 0.5875], ["B", "4c", 0.2518, 0, 0.7061]], "relaxed_in": "r²SCAN", "starting_structure": "a calculated one, made by putting other elements into a structure from the Materials Project or the Crystallography Open Database and relaxing it with the learned potential PET-OMat", "slab": {"atoms": 24, "thickness_A": 10.7, "surface_cell": {"a": 3.26, "b": 7.79, "gamma": 77.9}}}, "ground_state": {"method": "r²SCAN", "program": "dft", "energy_above_hull_meV_per_atom": 2, "magnetic_order": "none"}, "notes_on_the_results": {"notes": ["The cut breaks 20.2 Ta–B (2.37 to 2.54 Å), 16.1 Nb–B (2.39 to 2.41 Å), 12.1 Ta–Mo (2.88 to 2.95 Å), 8.1 Ta–Nb (2.97 Å), 4.0 B–B (1.89 Å), 4.0 Mo–B (2.56 Å), 4.0 Nb–Mo (3.14 Å) and 4.0 Ta–Ta (3.11 Å) bonds per nm², for the two new faces together.", "Another cut of this face gives 3.44 J/m², as the mean of its two sides."]}, "run_times": {"this_property": ["The learned potential PET-OMat, first guess at the structure, which DFT may not use (8 atoms): 8 s on 4 vCPUs (AMD EPYC).", "The learned potential PET-OMat, screening and relaxations of candidate slabs, 4 runs (at most 112 atoms): from 33 s (1 face) to 2.8 min (13 faces) on 16 vCPUs, summing to 4.8 min.", "r²SCAN relaxation in a fixed cell, 4 runs (cell with vacuum): from 28 s (16 atoms, 144 k-points, 5 steps) to 47 s (24 atoms, 60 k-points, 5 steps) on 16 vCPUs, summing to 2.3 min.", "r²SCAN single point, 7 runs: from 13 s (8 atoms, 3,179 k-points) to 53 s (24 atoms, 119 k-points, cell with vacuum) on 16 vCPUs, summing to 3.5 min.", "Together these used 2.8 vCPU-hours.", "These runs were for 4 cuts of its faces together."]}}